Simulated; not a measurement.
{"formula": "LaAuO3", "space_group": "Pbcm", "property": "shifts of the vibrations at Γ with pressure", "method": {"name": "harmonic modes at Γ, from force constants by perturbation theory in r²SCAN, in cells with 2% less and more volume, with the shape and atoms relaxed", "program": "The DFT code, with our own scripts for the modes and their slopes", "known_error": "In our tests on 14 insulators without moments, half of 62 measured slopes, all under 10 cm⁻¹ per GPa, were met within 0.4, and nine in ten within 1.1."}, "notes": ["A Grüneisen parameter is −d ln ν/d ln V, and a slope is that times the frequency over the bulk modulus, both at zero pressure and 0 K.", "In our tests, two codes' Grüneisen parameters differed by up to 0.15 for lines above 170 cm⁻¹, and mostly by up to 0.4 for those from 90 to 150, and none under 90 was compared. For a line near 90 cm⁻¹ that pressure softens fast, they were −5.9 and −4.4.", "Polar modes are taken at their transverse frequencies.", "The values leave out spin–orbit coupling.", "The remaining notes are on the crystal's structure and ground state.", "In our tests on compounds of Rh, Ir, Pd, Pt or Au with oxygen or a halogen, the gap in r²SCAN was typically 30 to 50% narrower than HSE06's, which may itself be too wide."], "values": {"highest_mode_slope_cm-1_per_GPa": 4.1, "highest_mode_gruneisen_parameter": 0.69, "least_gruneisen_parameter_of_modes_from_50_cm-1": 0.1, "modes": [{"frequency_cm-1": 55, "symmetry": "B2u", "allowed_in": "infrared", "gruneisen_parameter": 1.1, "slope_cm-1_per_GPa": 0.6, "kinetic_energy_and_motion": "La 61%, Au 28%"}, {"frequency_cm-1": 61, "symmetry": "B2g", "allowed_in": "Raman", "gruneisen_parameter": 1.5, "slope_cm-1_per_GPa": 0.8, "kinetic_energy_and_motion": "Au 74%"}, {"frequency_cm-1": 66, "symmetry": "Au", "allowed_in": "neither Raman nor infrared", "gruneisen_parameter": 1.5, "slope_cm-1_per_GPa": 0.9, "kinetic_energy_and_motion": "La 61%, Au 25%"}, {"frequency_cm-1": 67, "symmetry": "Ag", "allowed_in": "Raman", "gruneisen_parameter": 0.1, "slope_cm-1_per_GPa": 0.1, "kinetic_energy_and_motion": "Au 74%, La 16%"}, {"frequency_cm-1": 88, "symmetry": "B1g", "allowed_in": "Raman", "gruneisen_parameter": 0.1, "slope_cm-1_per_GPa": 0.1, "kinetic_energy_and_motion": "Au 71%, La 26%"}, {"frequency_cm-1": 98, "symmetry": "B3u", "allowed_in": "infrared", "gruneisen_parameter": 2.0, "slope_cm-1_per_GPa": 1.8, "kinetic_energy_and_motion": "La 57%, Au 27%, O 16%"}, {"frequency_cm-1": 106, "symmetry": "B1g", "allowed_in": "Raman", "gruneisen_parameter": 1.2, "slope_cm-1_per_GPa": 1.1, "kinetic_energy_and_motion": "La 64%, Au 33%"}, {"frequency_cm-1": 107, "symmetry": "B3u", "allowed_in": "infrared", "gruneisen_parameter": 1.6, "slope_cm-1_per_GPa": 1.6, "kinetic_energy_and_motion": "La 51%, Au 47%"}, {"frequency_cm-1": 109, "symmetry": "Ag", "allowed_in": "Raman", "gruneisen_parameter": 1.7, "slope_cm-1_per_GPa": 1.7, "kinetic_energy_and_motion": "La 86%"}, {"frequency_cm-1": 109, "symmetry": "B3g", "allowed_in": "Raman", "gruneisen_parameter": 1.2, "slope_cm-1_per_GPa": 1.2, "kinetic_energy_and_motion": "Au 51%, La 30%, O 19%"}, {"frequency_cm-1": 112, "symmetry": "B2u", "allowed_in": "infrared", "gruneisen_parameter": 1.2, "slope_cm-1_per_GPa": 1.2, "kinetic_energy_and_motion": "Au 62%, La 37%"}, {"frequency_cm-1": 122, "symmetry": "Ag", "allowed_in": "Raman", "gruneisen_parameter": 1.2, "slope_cm-1_per_GPa": 1.4, "kinetic_energy_and_motion": "La 60%, Au 39%"}, {"frequency_cm-1": 126, "symmetry": "B1g", "allowed_in": "Raman", "gruneisen_parameter": 1.5, "slope_cm-1_per_GPa": 1.7, "kinetic_energy_and_motion": "Au 79%"}, {"frequency_cm-1": 133, "symmetry": "B1g", "allowed_in": "Raman", "gruneisen_parameter": 1.7, "slope_cm-1_per_GPa": 2.0, "kinetic_energy_and_motion": "La 95%"}, {"frequency_cm-1": 134, "symmetry": "B1u", "allowed_in": "infrared", "gruneisen_parameter": 2.2, "slope_cm-1_per_GPa": 2.7, "kinetic_energy_and_motion": "La 56%, Au 32%"}, {"frequency_cm-1": 143, "symmetry": "B2u", "allowed_in": "infrared", "gruneisen_parameter": 2.0, "slope_cm-1_per_GPa": 2.5, "kinetic_energy_and_motion": "La 57%, Au 37%"}, {"frequency_cm-1": 154, "symmetry": "Ag", "allowed_in": "Raman", "gruneisen_parameter": 1.3, "slope_cm-1_per_GPa": 1.8, "kinetic_energy_and_motion": "Au 54%, La 37%"}, {"frequency_cm-1": 164, "symmetry": "Au", "allowed_in": "neither Raman nor infrared", "gruneisen_parameter": 1.6, "slope_cm-1_per_GPa": 2.4, "kinetic_energy_and_motion": "Au 39%, La 35%, O 26%"}, {"frequency_cm-1": 170, "symmetry": "B2g", "allowed_in": "Raman", "gruneisen_parameter": 2.13, "slope_cm-1_per_GPa": 3.3, "kinetic_energy_and_motion": "La 85%"}, {"frequency_cm-1": 172, "symmetry": "B3u", "allowed_in": "infrared", "gruneisen_parameter": 0.58, "slope_cm-1_per_GPa": 0.9, "kinetic_energy_and_motion": "Au 55%, La 41%"}, {"frequency_cm-1": 176, "symmetry": "B3g", "allowed_in": "Raman", "gruneisen_parameter": 1.89, "slope_cm-1_per_GPa": 3.0, "kinetic_energy_and_motion": "La 68%, O 17%, Au 15%"}, {"frequency_cm-1": 182, "symmetry": "B2g", "allowed_in": "Raman", "gruneisen_parameter": 3.71, "slope_cm-1_per_GPa": 6.1, "kinetic_energy_and_motion": "O 97%"}, {"frequency_cm-1": 211, "symmetry": "B1u", "allowed_in": "infrared", "gruneisen_parameter": 2.93, "slope_cm-1_per_GPa": 5.5, "kinetic_energy_and_motion": "O 92%"}, {"frequency_cm-1": 248, "symmetry": "Au", "allowed_in": "neither Raman nor infrared", "gruneisen_parameter": 1.58, "slope_cm-1_per_GPa": 3.5, "kinetic_energy_and_motion": "O 92%"}, {"frequency_cm-1": 254, "symmetry": "B1u", "allowed_in": "infrared", "gruneisen_parameter": 1.72, "slope_cm-1_per_GPa": 3.9, "kinetic_energy_and_motion": "O 99%"}, {"frequency_cm-1": 267, "symmetry": "B2u", "allowed_in": "infrared", "gruneisen_parameter": 1.52, "slope_cm-1_per_GPa": 3.6, "kinetic_energy_and_motion": "O 89%"}, {"frequency_cm-1": 273, "symmetry": "Au", "allowed_in": "neither Raman nor infrared", "gruneisen_parameter": 1.17, "slope_cm-1_per_GPa": 2.9, "kinetic_energy_and_motion": "O 77%, Au 23%"}, {"frequency_cm-1": 278, "symmetry": "B3u", "allowed_in": "infrared", "gruneisen_parameter": 1.76, "slope_cm-1_per_GPa": 4.4, "kinetic_energy_and_motion": "O 89%"}, {"frequency_cm-1": 288, "symmetry": "B3g", "allowed_in": "Raman", "gruneisen_parameter": 1.03, "slope_cm-1_per_GPa": 2.7, "kinetic_energy_and_motion": "O 77%, Au 22%"}, {"frequency_cm-1": 312, "symmetry": "B1g", "allowed_in": "Raman", "gruneisen_parameter": 1.32, "slope_cm-1_per_GPa": 3.7, "kinetic_energy_and_motion": "O 98%"}, {"frequency_cm-1": 320, "symmetry": "Ag", "allowed_in": "Raman", "gruneisen_parameter": 1.36, "slope_cm-1_per_GPa": 3.9, "kinetic_energy_and_motion": "O 97%"}, {"frequency_cm-1": 322, "symmetry": "B3g", "allowed_in": "Raman", "gruneisen_parameter": 1.17, "slope_cm-1_per_GPa": 3.4, "kinetic_energy_and_motion": "O 95%"}, {"frequency_cm-1": 322, "symmetry": "B2g", "allowed_in": "Raman", "gruneisen_parameter": 1.22, "slope_cm-1_per_GPa": 3.5, "kinetic_energy_and_motion": "O 98%"}, {"frequency_cm-1": 337, "symmetry": "B1u", "allowed_in": "infrared", "gruneisen_parameter": 1.5, "slope_cm-1_per_GPa": 4.5, "kinetic_energy_and_motion": "O 96%"}, {"frequency_cm-1": 340, "symmetry": "B2u", "allowed_in": "infrared", "gruneisen_parameter": 1.43, "slope_cm-1_per_GPa": 4.4, "kinetic_energy_and_motion": "O 93%"}, {"frequency_cm-1": 356, "symmetry": "B1g", "allowed_in": "Raman", "gruneisen_parameter": 0.93, "slope_cm-1_per_GPa": 3.0, "kinetic_energy_and_motion": "O 99%"}, {"frequency_cm-1": 364, "symmetry": "Ag", "allowed_in": "Raman", "gruneisen_parameter": 0.64, "slope_cm-1_per_GPa": 2.1, "kinetic_energy_and_motion": "O 98%"}, {"frequency_cm-1": 366, "symmetry": "B2g", "allowed_in": "Raman", "gruneisen_parameter": 1.39, "slope_cm-1_per_GPa": 4.6, "kinetic_energy_and_motion": "O 97%"}, {"frequency_cm-1": 381, "symmetry": "B1g", "allowed_in": "Raman", "gruneisen_parameter": 1.34, "slope_cm-1_per_GPa": 4.6, "kinetic_energy_and_motion": "O 98%"}, {"frequency_cm-1": 417, "symmetry": "B2u", "allowed_in": "infrared", "gruneisen_parameter": 0.78, "slope_cm-1_per_GPa": 2.9, "kinetic_energy_and_motion": "O 97%"}, {"frequency_cm-1": 440, "symmetry": "Au", "allowed_in": "neither Raman nor infrared", "gruneisen_parameter": 0.78, "slope_cm-1_per_GPa": 3.1, "kinetic_energy_and_motion": "O 98%"}, {"frequency_cm-1": 442, "symmetry": "B3g", "allowed_in": "Raman", "gruneisen_parameter": 0.8, "slope_cm-1_per_GPa": 3.2, "kinetic_energy_and_motion": "O 98%"}, {"frequency_cm-1": 444, "symmetry": "B3u", "allowed_in": "infrared", "gruneisen_parameter": 0.53, "slope_cm-1_per_GPa": 2.1, "kinetic_energy_and_motion": "O 95%"}, {"frequency_cm-1": 474, "symmetry": "Ag", "allowed_in": "Raman", "gruneisen_parameter": 0.69, "slope_cm-1_per_GPa": 2.9, "kinetic_energy_and_motion": "O 90%"}, {"frequency_cm-1": 480, "symmetry": "B3u", "allowed_in": "infrared", "gruneisen_parameter": 0.71, "slope_cm-1_per_GPa": 3.1, "kinetic_energy_and_motion": "O 89%"}, {"frequency_cm-1": 562, "symmetry": "B1u", "allowed_in": "infrared", "gruneisen_parameter": 1.04, "slope_cm-1_per_GPa": 5.2, "kinetic_energy_and_motion": "O 91%; stretches Au–O"}, {"frequency_cm-1": 583, "symmetry": "Au", "allowed_in": "neither Raman nor infrared", "gruneisen_parameter": 0.99, "slope_cm-1_per_GPa": 5.2, "kinetic_energy_and_motion": "O 93%; stretches Au–O"}, {"frequency_cm-1": 584, "symmetry": "B2g", "allowed_in": "Raman", "gruneisen_parameter": 0.95, "slope_cm-1_per_GPa": 5.0, "kinetic_energy_and_motion": "O 91%; stretches Au–O"}, {"frequency_cm-1": 602, "symmetry": "B3g", "allowed_in": "Raman", "gruneisen_parameter": 0.95, "slope_cm-1_per_GPa": 5.1, "kinetic_energy_and_motion": "O 94%; stretches Au–O"}, {"frequency_cm-1": 609, "symmetry": "B2u", "allowed_in": "infrared", "gruneisen_parameter": 0.89, "slope_cm-1_per_GPa": 4.9, "kinetic_energy_and_motion": "O 92%; stretches Au–O"}, {"frequency_cm-1": 616, "symmetry": "B1u", "allowed_in": "infrared", "gruneisen_parameter": 0.69, "slope_cm-1_per_GPa": 3.8, "kinetic_energy_and_motion": "O 98%; stretches Au–O"}, {"frequency_cm-1": 617, "symmetry": "B2g", "allowed_in": "Raman", "gruneisen_parameter": 0.7, "slope_cm-1_per_GPa": 3.9, "kinetic_energy_and_motion": "O 98%; stretches Au–O"}, {"frequency_cm-1": 641, "symmetry": "B1g", "allowed_in": "Raman", "gruneisen_parameter": 0.73, "slope_cm-1_per_GPa": 4.2, "kinetic_energy_and_motion": "O 100%; stretches Au–O"}, {"frequency_cm-1": 643, "symmetry": "B2u", "allowed_in": "infrared", "gruneisen_parameter": 0.69, "slope_cm-1_per_GPa": 4.0, "kinetic_energy_and_motion": "O 99%; stretches Au–O"}, {"frequency_cm-1": 654, "symmetry": "B3u", "allowed_in": "infrared", "gruneisen_parameter": 0.83, "slope_cm-1_per_GPa": 4.8, "kinetic_energy_and_motion": "O 94%; stretches Au–O"}, {"frequency_cm-1": 654, "symmetry": "Ag", "allowed_in": "Raman", "gruneisen_parameter": 0.84, "slope_cm-1_per_GPa": 4.9, "kinetic_energy_and_motion": "O 95%; stretches Au–O"}, {"frequency_cm-1": 664, "symmetry": "B1g", "allowed_in": "Raman", "gruneisen_parameter": 0.69, "slope_cm-1_per_GPa": 4.1, "kinetic_energy_and_motion": "O 91%; stretches Au–O"}], "bulk_modulus_GPa": 111, "percent_change_of_axes_for_1_percent_of_volume": {"a": 0.48, "b": 0.39, "c": 0.13}}, "structure": {"cell": {"a": 4.045, "b": 13.111, "c": 5.705}, "sites": [["La", "4d", 0.235, 0.0818, 0.25], ["Au", "4d", 0.428, 0.8295, 0.25], ["O", "4c", 0.3311, 0.25, 0], ["O", "8e", 0.2438, 0.5795, 0.5061]], "relaxed_in": "r²SCAN", "starting_structure": "a measured one from the Crystallography Open Database"}, "ground_state": {"method": "r²SCAN", "program": "dft", "energy_above_hull_meV_per_atom": 0, "magnetic_order": "none"}, "notes_on_the_results": {"notes": ["A separate calculation of its harmonic spectrum, by frozen waves, found no imaginary mode at its own wavevectors."]}, "run_times": {"this_property": ["r²SCAN relaxation in a fixed cell, 6 runs (20 atoms, 140 k-points): from 16 s (3 steps) to 23 s (4 steps) on 16 vCPUs (AMD EPYC), summing to 1.9 min.", "r²SCAN DFPT Γ-point phonons with their ground state, 3 runs (20 atoms, 48 k-points): 55 to 71 s each on 16 vCPUs (Intel Xeon), summing to 3.1 min.", "Together these used 80 vCPU-minutes."]}}